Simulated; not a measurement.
{"formula": "Hf4Cr4Si7", "space_group": "I4/mmm", "property": "relaxed structure and formation energy", "method": {"name": "r²SCAN", "program": "dft", "known_error": "On magnetic metals in our tests, it missed measured formation enthalpies by 0.08 eV per atom and volumes by 2% on average. Its competing phases and elements may have used one too. Put on one zero, their energies agreed within 0.13 meV per atom in nine of ten, but about one magnetic run in fifty ended in another state."}, "notes": ["A learned potential took the relaxation's first steps, and DFT finished it. No distortion of lower symmetry was looked for, except any that an order of spins or orbitals brings, so the crystal may be unstable against one.", "The values with spin–orbit coupling rest on a further run, with no atom moved and the spins started along c. All the others leave it out.", "The hull is built from a list of measured and predicted phases of these elements, in the same method. Most of those were relaxed by a learned potential and then loosely by DFT, which in a few left the potential's cell as it was.", "In our tests the cohesive energies of 22 transition metals missed by 0.4 eV per atom on average, and a compound carries its elements' errors in proportion.", "The states at the Fermi level are averaged over about 0.1 eV.", "A label such as Hf1 counts that element's sites, in the structure's order.", "The formation energy is relative to hcp Hf, antiferromagnetic bcc Cr and diamond Si.", "Our list of phases has no other structure of this formula, so none was compared.", "r²SCAN puts the magnetic metals Cr, Fe and Co too low in energy beside many of their compounds, so one that has been made can seem unstable, most of all where that element is among its competing phases. In our tests, the formation energies of CoSb, Co₂P, Zr₂Co, HfCo₂, FeGe, FeSi and Cr₃Si lay about 0.1 to 0.2 eV per atom above measured ones, but those of Pt's alloys with Cr or Fe (CrPt₃, FePt, FePt₃ and Fe₃Pt) lay about as far below.", "r²SCAN can give a metal moments that are too large, or that the real one lacks, and can choose the wrong order."], "structure": {"cell": {"a": 13.266, "c": 5.069}, "sites": [["Hf", "8h", 0.3638, 0.3638, 0], ["Hf", "8i", 0.1936, 0, 0], ["Cr", "16k", 0.1485, 0.6485, 0.25], ["Si", "4e", 0, 0, 0.2497], ["Si", "8h", 0.2047, 0.2047, 0], ["Si", "8i", 0.4108, 0, 0], ["Si", "8j", 0.2122, 0.5, 0]], "relaxed_in": "r²SCAN", "before_relaxation": {"source": "a calculated one from the Materials Cloud three-dimensional crystals database, as copied in the data set Massive Atomic Diversity", "space_group": "I4/mmm", "cell": {"a": 13.133, "c": 4.986}, "sites": [["Hf", "8h", 0.3616, 0.3616, 0], ["Hf", "8i", 0.1958, 0, 0], ["Cr", "16k", 0.1481, 0.6481, 0.25], ["Si", "4e", 0, 0, 0.2496], ["Si", "8h", 0.2081, 0.2081, 0], ["Si", "8i", 0.4085, 0, 0], ["Si", "8j", 0.2066, 0.5, 0]]}}, "values": {"formation_energy_eV_per_atom": -0.559, "energy_above_hull_meV_per_atom": 16, "cohesive_energy_eV_per_atom": 5.36, "band_gap_eV": 0.0, "states_at_fermi_level_per_eV_per_atom": 0.49, "unenhanced_sommerfeld_coefficient_mJ_per_K2_per_mol_of_atoms": 1.14, "density_g_per_cm3": 8.33, "volume_Å3_per_atom": 14.87, "magnetic_order": "antiferromagnetic", "kind_of_order_is_decided_in_this_method": true, "net_moment_μB_per_formula_unit": 0.0, "formation_energy_with_spin_orbit_eV_per_atom": -0.56, "band_gap_with_spin_orbit_eV": 0.0, "states_at_fermi_level_with_spin_orbit_per_eV_per_atom": 0.48, "dimensions_of_bonding": 3, "is_polar": false, "nearest_neighbours_Å": {"Si–Si": 2.37, "Cr–Si": 2.44, "Hf–Si": 2.7}, "neighbours": {"Hf1 and Hf2": "7 Si at 2.70 to 2.99 Å, 4 Cr at 3.13 to 3.14 Å and 6 Hf (4 at 3.20 and 2 at 3.61 to 3.63 Å)", "Cr": "6 Si (2 at 2.44, 2 at 2.47 and 2 at 2.49 Å), 2 Cr at 2.53 Å and 4 Hf (2 at 3.13 and 2 at 3.14 Å) [distorted icosahedron]", "Si1": "2 Si at 2.53 and 2.54 Å (180° apart) and 8 Hf (4 at 2.85 and 4 at 2.86 Å)", "Si2": "4 Cr at 2.44 Å and 5 Hf (2 at 2.72, 2 at 2.84 and 1 at 2.99 Å)", "Si3": "1 Si at 2.37 Å, 4 Cr at 2.47 Å and 1 Hf at 2.88 Å", "Si4": "4 Cr at 2.49 Å and 4 Hf (2 at 2.70 and 2 at 2.83 Å)"}, "lowest_mixture_of_other_formulas": [{"formula": "Hf2Cr4Si5", "space_group": "Ibam", "share_of_atoms": 0.733, "formation_energy_eV_per_atom": -0.472, "structure_is_from": "the Materials Project"}, {"formula": "HfSi", "space_group": "Pnma", "share_of_atoms": 0.267, "formation_energy_eV_per_atom": -0.857, "structure_is_from": "the Materials Project"}], "energy_above_that_mixture_meV_per_atom": 16}, "run_times": {"relaxation_and_ground_state": ["The learned potential PET-OMat, first guess at the structure, which DFT may not use (30 atoms): 9 s on 4 vCPUs (AMD EPYC).", "r²SCAN single point, 2 runs (30 atoms, 24 k-points, spin-polarised): 37 to 55 s each on 4 vCPUs (AMD EPYC).", "r²SCAN single point, 28 runs: from 15 s (30 atoms, 135 k-points, light settings) to 2.0 min (60 atoms, 80 k-points, spin-polarised, light settings) on 16 vCPUs, summing to 25 min.", "r²SCAN relaxation, 6 runs (spin-polarised): from 46 s (30 atoms, 81 k-points, 6 steps) to 2.8 min (60 atoms, 40 k-points, 6 steps) on 16 vCPUs, summing to 8.4 min.", "r²SCAN single point, 15 runs (spin-polarised, light settings): from 2.6 min to 16 min (both of those: 30 atoms, 135 k-points) on 16 vCPUs (AMD EPYC), summing to 1.7 h.", "r²SCAN single point, 6 runs (spin-polarised, light settings): from 2.3 min (30 atoms, 160 k-points) to 36 min (60 atoms, 96 k-points) on 32 vCPUs, summing to 89 min.", "r²SCAN single point, with its SCF unconverged, 2 runs (30 atoms, 135 k-points, spin-polarised, light settings): 13 to 18 min each on 16 vCPUs (AMD EPYC).", "r²SCAN single point with band energies (60 atoms, 108 k-points, bands at 54 k-points, spin-polarised): 3.7 min on 16 vCPUs (AMD EPYC).", "r²SCAN single point with density of states (60 atoms, 32 k-points, 256-point k-mesh for the density of states, spin-polarised): 3.4 min on 16 vCPUs (AMD EPYC).", "r²SCAN+SOC single point with density of states (60 atoms, 32 k-points, 256-point k-mesh for the density of states): 2.4 h on 16 vCPUs (AMD EPYC).", "Together these used 132 vCPU-hours."]}}